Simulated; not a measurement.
{"formula": "LaPtAlO6", "space_group": "P312", "property": "band gap and magnetic moments under pressure", "method": {"name": "r²SCAN, from cells of slightly less and more volume with the shape and atoms relaxed, at 0 K", "program": "dft", "known_error": "In our tests of r²SCAN on nine mostly stiff crystals without moments, the gap's dE/d ln V was on average 1.0 eV from the measured one and its dE/dP 7 meV per GPa, though a soft crystal's error per GPa can be many times that, and those tests say nothing of a magnet's slopes."}, "notes": ["The remaining notes are on the crystal's structure and ground state.", "The magnetic orders were compared without spin–orbit coupling, which is strong on Pt, and can change which is lowest.", "r²SCAN can choose the wrong magnetic order, or give one to a crystal that really has none."], "caution": "Some of these results are doubtful; see the notes after them.", "values": {"gap_slope_with_pressure_meV_per_GPa": -8.6, "gap_slope_with_log_volume_eV": 1.26, "least_direct_gap_slope_with_log_volume_eV": 1.83, "log_moment_slope_with_log_volume": 0.43, "hydrostatic_bulk_modulus_GPa": 147}, "structure": {"cell": {"a": 5.067, "c": 5.246}, "sites": [["La", "1a", 0, 0, 0], ["Pt", "1d", "1/3", "2/3", 0.5], ["Al", "1f", "2/3", "1/3", 0.5], ["O", "6l", 0.3714, 0.0076, 0.2996]], "relaxed_in": "r²SCAN", "starting_structure": "a calculated one from the Alexandria database"}, "ground_state": {"method": "r²SCAN", "program": "dft", "energy_above_hull_meV_per_atom": 130, "band_gap_eV": 0.08, "band_gap_with_spin_orbit_eV": 0.0, "magnetic_order": "antiferromagnetic"}, "notes_on_the_results": {"notes": ["With 1% less and more volume (steps of 0.01 in ln V), and the shape and atoms relaxed, in the same magnetic order, the pressure changes by +1.50 and −1.44 GPa, which is a bulk modulus of 147 GPa. Each 1% of volume changes a by 0.27% and c by 0.46%.", "The r²SCAN gap changes by −13 meV when squeezed and by +12 meV when stretched, so dE/d ln V is 1.26 eV and dE/dP is −8.6 meV per GPa.", "The least direct gap changes by −19 meV when squeezed and by +18 meV when stretched, so its dE/d ln V is 1.83 eV and its dE/dP is −12.5 meV per GPa.", "The integral of the spin density's size, which is 0.22 μB per atom, changes by −0.44% when squeezed and by +0.41% when stretched, so d ln m/d ln V is 0.43.", "Spin–orbit coupling closes the gap in r²SCAN, so these values, which leave it out, may be far off.", "The remaining notes are on the crystal's structure and ground state.", "Without a U, the gap in r²SCAN of a compound with moments on an open d shell can be several times too narrow.", "By the formula's charges, its Pt has four 5d electrons, and in an octahedron spin–orbit coupling usually leaves such an ion with no moment (J = 0). So the real crystal may well have no moments on Pt, and no order of them. In our tests K₂OsBr₆ and Ba₂YIrO₆ kept their moments even with the coupling, though both are really non-magnetic (Warzanowski et al., doi:10.1103/PhysRevB.108.125120, 2023; and Hammerath et al., arXiv:1707.06027, 2017)."]}, "run_times": {"this_property": ["r²SCAN relaxation in a fixed cell, 5 runs (18 atoms, 256 k-points, spin-polarised): from 14 s (1 step) to 22 s (3 steps) on 16 vCPUs (AMD EPYC), summing to 88 s.", "r²SCAN single point with band energies, 3 runs (18 atoms, 256 k-points, bands at 88 k-points, spin-polarised): 21 to 24 s each on 16 vCPUs (AMD EPYC), summing to 67 s.", "Together these used 41 vCPU-minutes."]}}